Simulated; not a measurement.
{"formula": "Sc4HfN4", "space_group": "R-3m", "property": "plasma frequency and Fermi velocity", "method": {"name": "r²SCAN", "program": "The DFT code and BoltzTraP2 26.3.1", "known_error": "In our tests on 28 metals, its plasma frequencies missed the measured ones by 13% in the median and were mostly too high, most of all in the magnets Fe and FeSn, at 1.7 and 2.6 times the measured."}, "notes": ["BoltzTraP2 interpolated the bands from 512 irreducible k-points. The sums over the Fermi surface are at 300 K, without spin–orbit coupling. The plasma frequency is Drude's, unscreened. All electrons are taken to have one mean free path λ, which isn't calculated. Correlations that make electrons heavier are left out."], "values": {"plasma_frequency_eV": 3.58, "rms_fermi_velocity_1e5_m_per_s": 4.13, "resistivity_times_mean_free_path_1e-16_ohm_m2": 16.7, "lowest_plasma_frequency_eV": 1.8, "highest_plasma_frequency_eV": 4.2, "resistivity_times_mean_free_path_along_best_axis_1e-16_ohm_m2": 12.4, "resistivity_times_mean_free_path_along_worst_axis_1e-16_ohm_m2": 55.7}, "structure": {"cell": {"a": 3.2, "c": 39.372}, "sites": [["Sc", "6c", 0, 0, 0.204], ["Sc", "6c", 0, 0, 0.3995], ["Hf", "3a", 0, 0, 0], ["N", "6c", 0, 0, 0.0999], ["N", "6c", 0, 0, 0.3012]], "relaxed_in": "r²SCAN", "starting_structure": "a calculated one, made by putting other elements into a structure from the Materials Project or the Crystallography Open Database and relaxing it with the learned potential PET-OMat"}, "ground_state": {"method": "r²SCAN", "program": "dft", "energy_above_hull_meV_per_atom": 47, "magnetic_order": "none"}, "notes_on_the_results": {"notes": ["The plasma frequency is 4.20 eV in the ab plane and 1.80 along c, with a root mean square of 3.58.", "The resistivity times λ is 12.4 × 10⁻¹⁶ Ω m² in the ab plane and 55.7 along c, with a harmonic mean of 16.7."]}, "run_times": {"this_property": ["r²SCAN single point with band energies, 2 runs (9 atoms, 400 k-points): 13 s (bands at 72 k-points) and 17 s (bands at 165 k-points) on 4 vCPUs (AMD EPYC).", "r²SCAN single point with band energies, 3 runs (9 atoms, 400 k-points): from 8 s (bands at 320 k-points) to 11 s (bands at 512 k-points) on 16 vCPUs, summing to 28 s.", "BoltzTraP2, band interpolation and Boltzmann transport, 3 runs (9 atoms, 3 bands): from 4 s (72 irreducible k-points) to 5 s (512 irreducible k-points) on 4 vCPUs (AMD EPYC), summing to 13 s.", "Together these used 10 vCPU-minutes."]}}